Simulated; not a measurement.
{"formula": "Mg2Pt5Ge", "space_group": "Pbam", "property": "electric field gradients and quadrupole couplings", "method": {"name": "r²SCAN", "program": "dft", "known_error": "These runs use's own PAW data, which differ from the ground state's."}, "notes": ["The gradients are for atoms at rest. Vzz is the tensor's principal value of largest size. A coupling is the size of eQVzz/h, for the isotope's tabulated quadrupole moment Q (Stone, IAEA, INDC(NDS)-0833, 2021). A site's number counts its element's sites in the structure's order.", "Spin–orbit coupling is left out, which can move the gradients at and beside Pt. In our tests it moved some heavy elements' by next to nothing, and Bi's in Bi₂Se₃ by over half."], "caution": "Some of these results are doubtful; see the notes after them.", "values": {"sites": {"Mg": {"Vzz_1e21_V_per_m2": 0.63, "asymmetry": 0.74, "isotope": "25Mg", "quadrupole_coupling_size_MHz": 3.02, "highest_NQR_line_MHz": 0.833}, "Pt1": {"Vzz_1e21_V_per_m2": 18.2, "asymmetry": 0.36, "Vzz_axis": "at 53° to its shortest bond (to Mg)"}, "Pt2": {"Vzz_1e21_V_per_m2": 9.63, "asymmetry": 0.17, "Vzz_axis": "at 52° to its shortest bond (to Ge)"}, "Pt3": {"Vzz_1e21_V_per_m2": -10.7, "asymmetry": 0.02, "Vzz_axis": "towards a neighbouring Pt"}, "Ge": {"Vzz_1e21_V_per_m2": 7.18, "asymmetry": 0.08, "isotope": "73Ge", "quadrupole_coupling_size_MHz": 34.0, "highest_NQR_line_MHz": 5.67}}}, "structure": {"cell": {"a": 5.531, "b": 10.789, "c": 4.028}, "sites": [["Mg", "4g", 0.1864, 0.1404, 0], ["Pt", "2b", 0, 0, 0.5], ["Pt", "4g", 0.1995, 0.3923, 0], ["Pt", "4h", 0.0553, 0.7416, 0.5], ["Ge", "2d", 0, 0.5, 0.5]], "relaxed_in": "r²SCAN", "starting_structure": "a calculated one from the Alexandria database"}, "ground_state": {"method": "r²SCAN", "program": "dft", "energy_above_hull_meV_per_atom": 0, "magnetic_order": "none"}, "notes_on_the_results": {"notes": ["By Löwdin's projections in the DFT code, Pt1's d orbitals hold 9.21 electrons, and dxy + dx²−y² − (dxz + dyz)/2 − dz² is −0.02, with z along the axis of Vzz; Pt2's d orbitals hold 9.17 electrons, and dxy + dx²−y² − (dxz + dyz)/2 − dz² is −0.04, with z along the axis of Vzz; Pt3's d orbitals hold 9.21 electrons, and dxy + dx²−y² − (dxz + dyz)/2 − dz² is +0.06, with z along the axis of Vzz. These counts move charge from anions to cations, so they compare only between sites with like neighbours, and to about 0.03 electron. A positive imbalance makes Vzz more positive, but uneven p orbitals, which aren't counted, often outweigh it.", "The gradient at Pt1, Pt2 and Pt3 is what is left of large parts that cancel.", "At Mg and Ge, a coarser mesh of k-points may change the gradient by up to a quarter, or by 0.04 × 10²¹ V/m² where it is small.", "We haven't compared a gradient at Pt1, Pt2 and Pt3 with measurement, so the known error doesn't cover it."]}, "run_times": {"this_property": ["r²SCAN single point with electric field gradients (16 atoms, 800 k-points): 85 s on 4 vCPUs (Intel Xeon).", "r²SCAN single point with electric field gradients on a coarser k-mesh as a check (16 atoms, 378 k-points): 39 s on 4 vCPUs (Intel Xeon).", "r²SCAN single point (16 atoms, 378 k-points): 18 s on 16 vCPUs (AMD EPYC).", "Together these used 13 vCPU-minutes."]}}